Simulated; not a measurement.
{"series": "Crystals of Zn2 with 2 ligands bound by 1 C, 2 ligands bound by 2 N to 2 metal atoms", "what_changes": "the ligands, or the crystal's form", "about": "These values are gathered from the members' own records, and the series may have further members that aren't given here. A pair of members is compared in the methods that have both. The methods disagree on it if two put it in opposite orders, each by more than any stated margin, and it's otherwise too close to tell if one is within that margin. Signs are counted likewise. A percentage is null where the mean size is within the margin. Agreement between methods doesn't show that they're right.", "quantities": [{"quantity": "the static energy of sublimation, in kJ/mol", "methods_and_checks": ["Plane-wave PAW DFT in VASP 6.6.1, at 520 eV, without spin–orbit coupling. rev-vdW-DF2 relaxed the crystal, with its cell and in its starting symmetry unless a mode at Γ proved clearly unstable, and the free molecule. r²SCAN-D4, r²SCAN+rVV10 and, in all but the dearest crystals, PBE0-D4 are single points on those structures. The compound is taken to stay this crystal and to evaporate whole: melting, other crystal forms, the loss of a ligand and decomposition weren't calculated, so a value doesn't show that it can be sublimed. In a check against measurements, rev-vdW-DF2 met our marks for enthalpies and temperatures, but missed our mark for changes between like compounds. They're mostly halides, carbonyls, cyclopentadienyls and β-diketonates, with no amide or alkoxide. Some vibrations, single points and gases' shapes were redone after its first scores. On 69 measured crystals the enthalpy's mean error was 13% in rev-vdW-DF2, 13% in r²SCAN-D4, 19% in r²SCAN+rVV10 and 11% in PBE0-D4, with biases of +8%, +3%, +17% and +3%. Part of that is the measurements', as two of one compound differ by 13% on average, in the 39 that have several. In rev-vdW-DF2 the change between 92 like pairs was off by 14 kJ/mol (81% of its mean size), with the right sign in 40 of the 53 changes of 10 kJ/mol or more. On 29, the kelvins at which a measured pressure is reached were off by 8%, 12%, 8% and 12%, in that order of methods, and the pressures by a mean 1.0, 1.6, 1.0 and 1.7 powers of ten. For the 16 metal-organics, hypothetical packings included, log10 of the calculated pressure over the measured one averaged +1.2, +1.9, +0.1 and +2.4, and 9 M(acac)3's entropies of sublimation were 12 to 20% too high, which r²SCAN+rVV10's high enthalpies offset. Hypothetical packings were off by 24% in 25 enthalpies and 15% in 6 temperatures, in rev-vdW-DF2. The worst temperature, ZrBr4's, was off by -44%."], "members": [{"member": "Zn2(C6H19N4Si)2(Et)2 (C6H19N4Si is CN(C)[Si]([NH-])(N(C)C)N(C)C; Et is C[CH2-]) in P2_1/c, COD 7028306", "rev-vdW-DF2": 162.3, "r²SCAN-D4": 148.5, "r²SCAN+rVV10": 171.1, "PBE0-D4": 136.5}, {"member": "Zn2(C7H21N2SSi2)2(Me)2 (C7H21N2SSi2 is C[S+]([N-][Si](C)(C)C)[N-][Si](C)(C)C; Me is [CH3-]) in P2_1/c, COD 4086223", "rev-vdW-DF2": 138.6, "r²SCAN-D4": 120.9, "r²SCAN+rVV10": 135.9, "PBE0-D4": 123.1}, {"member": "Zn2(C14H25N2Si)2(Me)2 (C14H25N2Si is CC(C)C(C)(C)[Si](C)(C)[N-]Cc1ccccn1; Me is [CH3-]) in P2_1/c, COD 2215881", "rev-vdW-DF2": 204.3, "r²SCAN-D4": 183.0, "r²SCAN+rVV10": 213.2, "PBE0-D4": 170.5}, {"member": "Zn2(C17H32N3)2(Et)2 (C17H32N3 is CCN(CC)C(=NC1CCCCC1)[N-]C1CCCCC1; Et is C[CH2-]) in C2/c, COD 4081027", "note": "Free ZnC19H37N3 (the monomer) has 1 mode under 15 cm⁻¹ in size. Unless it's only a group's turning, such a mode swings too far in the harmonic model, and each may overstate the pressure two to four times.", "rev-vdW-DF2": 200.8, "r²SCAN-D4": 172.7, "r²SCAN+rVV10": 208.6, "PBE0-D4": 162.3}], "agreement": {"margin": 2.0, "all methods": {"on_each_member's_sign": {"agree": 4, "disagree": 0}, "on_each_pair's_order": {"agree": 6, "disagree": 0}}, "r²SCAN-D4 against rev-vdW-DF2": {"on_each_member's_sign": {"agree": 4, "disagree": 0}, "on_each_pair's_order": {"agree": 6, "disagree": 0}, "mean_difference": -20.2, "mean_absolute_difference_as_percent_of_the_mean_size": 11.5, "mean_absolute_difference_in_changes_between_members_as_percent_of_their_mean_size": 19.7}, "r²SCAN+rVV10 against rev-vdW-DF2": {"on_each_member's_sign": {"agree": 4, "disagree": 0}, "on_each_pair's_order": {"agree": 6, "disagree": 0}, "mean_difference": 5.7, "mean_absolute_difference_as_percent_of_the_mean_size": 4.0, "mean_absolute_difference_in_changes_between_members_as_percent_of_their_mean_size": 15.2}, "PBE0-D4 against rev-vdW-DF2": {"on_each_member's_sign": {"agree": 4, "disagree": 0}, "on_each_pair's_order": {"agree": 6, "disagree": 0}, "mean_difference": -28.4, "mean_absolute_difference_as_percent_of_the_mean_size": 16.1, "mean_absolute_difference_in_changes_between_members_as_percent_of_their_mean_size": 32.7}}}]}